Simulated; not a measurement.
{"formula": "AcAl(PO4)2", "space_group": "C2/m", "property": "spin–orbit splittings at the band edges", "method": {"name": "r²SCAN with spin–orbit coupling", "program": "dft", "known_error": "In our tests on 11 semiconductors with no atom heavier than tellurium, r²SCAN's split-off energies were typically 5% under the measured ones (in Carrier and Wei, arXiv:cond-mat/0403409), while its gaps are usually too narrow, and its spin splittings have had only one test against measurement (Sakano et al., arXiv:1205.3005)."}, "notes": ["The bands, and so the gap, were made self-consistent with spin–orbit coupling, with no atom moved.", "The crystal has an inversion, which with time reversal keeps every level twofold, so no band's spins are split.", "Coordinates of k are in the reciprocal axes of the conventional cell.", "The remaining notes are on the crystal's structure and ground state.", "The gap in r²SCAN is typically 20 to 30% too narrow, by our tests."], "structure": {"cell": {"a": 8.018, "b": 5.112, "c": 7.297, "beta": 94.46}, "sites": [["Al", "2a", 0, 0, 0], ["Ac", "2c", 0, 0, 0.5], ["P", "4i", 0.3656, 0, 0.2075], ["O", "4i", 0.2233, 0, 0.0624], ["O", "4i", 0.3137, 0, 0.408], ["O", "8j", 0.0251, 0.2529, 0.8095]], "relaxed_in": "r²SCAN", "starting_structure": "a calculated one from the Alexandria database"}, "values": {"r²SCAN_gap_without_the_coupling_eV": 5.78, "r²SCAN_gap_with_the_coupling_eV": 5.79, "valence_top_at": "near k = (0, 0, 0.49)", "conduction_bottom_at": "Γ", "valence_spin_splitting_meV": 0, "valence_spin_splitting_coefficient_α_eV_Å": 0, "conduction_spin_splitting_meV": 0, "conduction_spin_splitting_coefficient_α_eV_Å": 0}, "ground_state": {"method": "r²SCAN", "program": "dft", "energy_above_hull_meV_per_atom": 13, "magnetic_order": "none"}, "notes_on_the_results": {"notes": ["Without the coupling, neither edge is a threefold level that lies clear of the other bands, so no split-off energy is given."]}, "run_times": {"this_property": ["r²SCAN+SOC single point with band energies (12 atoms, 64 k-points, with a search for the band edges over many further k-points): 79 s on 16 vCPUs (Intel Xeon)."]}}